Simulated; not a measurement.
{"material": "amorphous B₀.₇La₀.₃O₁.₀₉N₀.₂₇ on GaN", "family": "amorphous insulators on GaN and silicon carbide", "design": {"channel": "GaN", "host": "B", "guest": "La", "share": 0.3, "nitrogen": 0.2}, "what": "one periodic stack of amorphous B₀.₇La₀.₃O₁.₀₉N₀.₂₇ and GaN(0001), with two interfaces", "formula": "Ga120La16B38H18N136O66", "method": "Quenched from the melt with the learned potential PET-MAD, and partly relaxed in r²SCAN with the channel's inner planes held. The barriers use this stack's line-up, HSE06 edges for the channel, and dielectric-dependent PBE0 edges for the vibrating glass. The channel is two mirrored halves, whose backs are capped with hydrogen and face each other across a gap.", "check_against_measurements": {"summary": "Barriers for holes were compared with 18 photoemission values from three groups, mostly of simple oxides on GaN. A change of insulator within one group's values was 0.63 eV off, against 1.03 eV for predicting no change, but among the metal oxides alone it was hardly better than predicting no change. Barriers for electrons failed the same check (1.6 eV off, no better than no change), and oxynitrides, the interface's own dipole and the other properties are unchecked.", "properties": {"barrier for holes": {"bar": "missed, with an error in a change of 0.63 eV, where 0.5 was allowed and predicting no change gives 1.03", "least_change_taken_as_resolved": "0.65 eV"}}, "failed": {"barrier for electrons": "an error in a change of 1.63 eV, against a bar of 0.50 and 1.60 for predicting no change"}}, "caveats": ["The hybrid's gaps of these glasses can miss those of real films by about 2 eV either way. Silica's is 9.9 eV against a measured 8.9 (Afanas'ev and Stesmans, 2000), and MgO's barriers on GaN are 2.3 eV for holes and 0.1 for electrons, against a measured 1.2 and 2.8 (Supardan and colleagues, 2019)."], "caution": "Some of these results are doubtful; see the notes after them.", "quench_ps": 13.8, "barriers_ev": {"electrons": 3.132, "holes": 0.069}, "r2scan_gap_at_one_k_point_ev": 1.087, "largest_force_left_ev_angstrom": 0.053, "structure_from_learned_potential": {"lattice_angstrom": [[9.567, 5.524, 0.0], [-9.567, 5.524, 0.0], [0.0, 0.0, 47.505]], "sites_fractional": [["Ga", 0.9974, 0.4946, 0.5883], ["Ga", 0.1679, 0.8285, 0.5903], ["Ga", 0.0132, 0.9993, 0.5936], ["Ga", 0.1568, 0.3204, 0.591], ["Ga", 0.3223, 0.6602, 0.5942], ["Ga", 0.3298, 0.1602, 0.5847], ["Ga", 0.5033, 0.5001, 0.5922], ["Ga", 0.6673, 0.8298, 0.5917], ["Ga", 0.5154, 0.0035, 0.5906], ["Ga", 0.6646, 0.3242, 0.588], ["Ga", 0.8331, 0.6563, 0.5865], ["Ga", 0.8186, 0.1538, 0.5906], ["N", 0.1637, 0.6618, 0.576], ["N", 0.3409, 0.9976, 0.5782], ["N", 0.1679, 0.1634, 0.5748], ["N", 0.3301, 0.4944, 0.5804], ["N", 0.4951, 0.8254, 0.5789], ["N", 0.498, 0.3308, 0.5779], ["N", 0.6678, 0.6656, 0.5772], ["N", 0.8392, 0.996, 0.5796], ["N", 0.6663, 0.1643, 0.5732], ["N", 0.8301, 0.4914, 0.5739], ["N", 0.9994, 0.8282, 0.5774], ["N", 0.9918, 0.3231, 0.5779], ["Ga", 0.1668, 0.6661, 0.5356], ["Ga", 0.3348, 0.9986, 0.5356], ["Ga", 0.1654, 0.1664, 0.5346], ["Ga", 0.3327, 0.4997, 0.5374], ["Ga", 0.4986, 0.8315, 0.5369], ["Ga", 0.5009, 0.3346, 0.5355], ["Ga", 0.6665, 0.6672, 0.5358], ["Ga", 0.8348, 0.9996, 0.537], ["Ga", 0.667, 0.1666, 0.5339], ["Ga", 0.8335, 0.499, 0.5341], ["Ga", 0.0004, 0.8338, 0.536], ["Ga", 0.9985, 0.3316, 0.5362], ["N", 0.0, 0.5, 0.5225], ["N", 0.1667, 0.8333, 0.5225], ["N", 0.0, 0.0, 0.5225], ["N", 0.1667, 0.3333, 0.5225], ["N", 0.3333, 0.6667, 0.5225], ["N", 0.3333, 0.1667, 0.5225], ["N", 0.5, 0.5, 0.5225], ["N", 0.6667, 0.8333, 0.5225], ["N", 0.5, 0.0, 0.5225], ["N", 0.6667, 0.3333, 0.5225], ["N", 0.8333, 0.6667, 0.5225], ["N", 0.8333, 0.1667, 0.5225], ["Ga", 0.0, 0.5, 0.4813], ["Ga", 0.1667, 0.8333, 0.4813], ["Ga", 0.0, 0.0, 0.4813], ["Ga", 0.1667, 0.3333, 0.4813], ["Ga", 0.3333, 0.6667, 0.4813], ["Ga", 0.3333, 0.1667, 0.4813], ["Ga", 0.5, 0.5, 0.4813], ["Ga", 0.6667, 0.8333, 0.4813], ["Ga", 0.5, 0.0, 0.4813], ["Ga", 0.6667, 0.3333, 0.4813], ["Ga", 0.8333, 0.6667, 0.4813], ["Ga", 0.8333, 0.1667, 0.4813], ["N", 0.1667, 0.6667, 0.4678], ["N", 0.3333, 1.0, 0.4678], ["N", 0.1667, 0.1667, 0.4678], ["N", 0.3333, 0.5, 0.4678], ["N", 0.5, 0.8333, 0.4678], ["N", 0.5, 0.3333, 0.4678], ["N", 0.6667, 0.6667, 0.4678], ["N", 0.8333, 1.0, 0.4678], ["N", 0.6667, 0.1667, 0.4678], ["N", 0.8333, 0.5, 0.4678], ["N", 0.0, 0.8333, 0.4678], ["N", 1.0, 0.3333, 0.4678], ["Ga", 0.1667, 0.6667, 0.4266], ["Ga", 0.3333, 1.0, 0.4266], ["Ga", 0.1667, 0.1667, 0.4266], ["Ga", 0.3333, 0.5, 0.4266], ["Ga", 0.5, 0.8333, 0.4266], ["Ga", 0.5, 0.3333, 0.4266], ["Ga", 0.6667, 0.6667, 0.4266], ["Ga", 0.8333, 1.0, 0.4266], ["Ga", 0.6667, 0.1667, 0.4266], ["Ga", 0.8333, 0.5, 0.4266], ["Ga", 0.0, 0.8333, 0.4266], ["Ga", 1.0, 0.3333, 0.4266], ["N", 0.0, 0.5, 0.4131], ["N", 0.1667, 0.8333, 0.4131], ["N", 0.0, 0.0, 0.4131], ["N", 0.1667, 0.3333, 0.4131], ["N", 0.3333, 0.6667, 0.4131], ["N", 0.3333, 0.1667, 0.4131], ["N", 0.5, 0.5, 0.4131], ["N", 0.6667, 0.8333, 0.4131], ["N", 0.5, 0.0, 0.4131], ["N", 0.6667, 0.3333, 0.4131], ["N", 0.8333, 0.6667, 0.4131], ["N", 0.8333, 0.1667, 0.4131], ["Ga", 0.0, 0.5, 0.3719], ["Ga", 0.1667, 0.8333, 0.3719], ["Ga", 0.0, 0.0, 0.3719], ["Ga", 0.1667, 0.3333, 0.3719], ["Ga", 0.3333, 0.6667, 0.3719], ["Ga", 0.3333, 0.1667, 0.3719], ["Ga", 0.5, 0.5, 0.3719], ["Ga", 0.6667, 0.8333, 0.3719], ["Ga", 0.5, 0.0, 0.3719], ["Ga", 0.6667, 0.3333, 0.3719], ["Ga", 0.8333, 0.6667, 0.3719], ["Ga", 0.8333, 0.1667, 0.3719], ["N", 0.1667, 0.6667, 0.3585], ["N", 0.3333, 1.0, 0.3585], ["N", 0.1667, 0.1667, 0.3585], ["N", 0.3333, 0.5, 0.3585], ["N", 0.5, 0.8333, 0.3585], ["N", 0.5, 0.3333, 0.3585], ["N", 0.6667, 0.6667, 0.3585], ["N", 0.8333, 1.0, 0.3585], ["N", 0.6667, 0.1667, 0.3585], ["N", 0.8333, 0.5, 0.3585], ["N", 0.0, 0.8333, 0.3585], ["N", 1.0, 0.3333, 0.3585], ["H", 0.3333, 1.0, 0.337], ["H", 0.1667, 0.1667, 0.337], ["H", 0.3333, 0.5, 0.337], ["H", 0.5, 0.8333, 0.337], ["H", 0.6667, 0.6667, 0.337], ["H", 0.6667, 0.1667, 0.337], ["H", 0.8333, 0.5, 0.337], ["H", 0.0, 0.8333, 0.337], ["H", 1.0, 0.3333, 0.337], ["Ga", 0.9979, 0.4988, 0.0015], ["Ga", 0.1696, 0.8342, 0.0013], ["Ga", 0.004, 0.0031, 1.0], ["Ga", 0.1697, 0.3374, 0.0078], ["Ga", 0.3365, 0.6782, 0.0008], ["Ga", 0.3334, 0.1696, 0.9997], ["Ga", 0.4987, 0.5162, 0.9948], ["Ga", 0.6711, 0.8351, 0.0003], ["Ga", 0.5138, 0.0228, 0.9979], ["Ga", 0.6603, 0.3171, 0.9983], ["Ga", 0.8323, 0.6657, 0.9988], ["Ga", 0.833, 0.1663, 0.0032], ["N", 0.1661, 0.6668, 0.0149], ["N", 0.3369, 0.0034, 0.0122], ["N", 0.1688, 0.1699, 0.0144], ["N", 0.334, 0.5071, 0.0135], ["N", 0.5049, 0.8457, 0.0118], ["N", 0.5001, 0.3411, 0.0098], ["N", 0.6672, 0.664, 0.0133], ["N", 0.8397, 0.0023, 0.014], ["N", 0.6738, 0.1689, 0.0177], ["N", 0.8254, 0.4933, 0.0125], ["N", 0.0015, 0.8352, 0.0128], ["N", 0.0019, 0.3351, 0.0139], ["Ga", 0.1668, 0.6667, 0.0554], ["Ga", 0.3348, 0.0004, 0.0542], ["Ga", 0.1669, 0.165, 0.0558], ["Ga", 0.3365, 0.503, 0.0553], ["Ga", 0.5018, 0.8367, 0.0539], ["Ga", 0.5013, 0.336, 0.0528], ["Ga", 0.6667, 0.6654, 0.0542], ["Ga", 0.8339, 0.9996, 0.0549], ["Ga", 0.6667, 0.1669, 0.0567], ["Ga", 0.8307, 0.4985, 0.054], ["Ga", 0.9995, 0.8329, 0.0545], ["Ga", 0.9985, 0.3336, 0.056], ["N", 0.0, 0.5, 0.0681], ["N", 0.1667, 0.8333, 0.0681], ["N", 0.0, 0.0, 0.0681], ["N", 0.1667, 0.3333, 0.0681], ["N", 0.3333, 0.6667, 0.0681], ["N", 0.3333, 0.1667, 0.0681], ["N", 0.5, 0.5, 0.0681], ["N", 0.6667, 0.8333, 0.0681], ["N", 0.5, 0.0, 0.0681], ["N", 0.6667, 0.3333, 0.0681], ["N", 0.8333, 0.6667, 0.0681], ["N", 0.8333, 0.1667, 0.0681], ["Ga", 0.0, 0.5, 0.1093], ["Ga", 0.1667, 0.8333, 0.1093], ["Ga", 0.0, 0.0, 0.1093], ["Ga", 0.1667, 0.3333, 0.1093], ["Ga", 0.3333, 0.6667, 0.1093], ["Ga", 0.3333, 0.1667, 0.1093], ["Ga", 0.5, 0.5, 0.1093], ["Ga", 0.6667, 0.8333, 0.1093], ["Ga", 0.5, 0.0, 0.1093], ["Ga", 0.6667, 0.3333, 0.1093], ["Ga", 0.8333, 0.6667, 0.1093], ["Ga", 0.8333, 0.1667, 0.1093], ["N", 0.1667, 0.6667, 0.1228], ["N", 0.3333, 1.0, 0.1228], ["N", 0.1667, 0.1667, 0.1228], ["N", 0.3333, 0.5, 0.1228], ["N", 0.5, 0.8333, 0.1228], ["N", 0.5, 0.3333, 0.1228], ["N", 0.6667, 0.6667, 0.1228], ["N", 0.8333, 1.0, 0.1228], ["N", 0.6667, 0.1667, 0.1228], ["N", 0.8333, 0.5, 0.1228], ["N", 0.0, 0.8333, 0.1228], ["N", 1.0, 0.3333, 0.1228], ["Ga", 0.1667, 0.6667, 0.164], ["Ga", 0.3333, 1.0, 0.164], ["Ga", 0.1667, 0.1667, 0.164], ["Ga", 0.3333, 0.5, 0.164], ["Ga", 0.5, 0.8333, 0.164], ["Ga", 0.5, 0.3333, 0.164], ["Ga", 0.6667, 0.6667, 0.164], ["Ga", 0.8333, 1.0, 0.164], ["Ga", 0.6667, 0.1667, 0.164], ["Ga", 0.8333, 0.5, 0.164], ["Ga", 0.0, 0.8333, 0.164], ["Ga", 1.0, 0.3333, 0.164], ["N", 0.0, 0.5, 0.1775], ["N", 0.1667, 0.8333, 0.1775], ["N", 0.0, 0.0, 0.1775], ["N", 0.1667, 0.3333, 0.1775], ["N", 0.3333, 0.6667, 0.1775], ["N", 0.3333, 0.1667, 0.1775], ["N", 0.5, 0.5, 0.1775], ["N", 0.6667, 0.8333, 0.1775], ["N", 0.5, 0.0, 0.1775], ["N", 0.6667, 0.3333, 0.1775], ["N", 0.8333, 0.6667, 0.1775], ["N", 0.8333, 0.1667, 0.1775], ["Ga", 0.0, 0.5, 0.2187], ["Ga", 0.1667, 0.8333, 0.2187], ["Ga", 0.0, 0.0, 0.2187], ["Ga", 0.1667, 0.3333, 0.2187], ["Ga", 0.3333, 0.6667, 0.2187], ["Ga", 0.3333, 0.1667, 0.2187], ["Ga", 0.5, 0.5, 0.2187], ["Ga", 0.6667, 0.8333, 0.2187], ["Ga", 0.5, 0.0, 0.2187], ["Ga", 0.6667, 0.3333, 0.2187], ["Ga", 0.8333, 0.6667, 0.2187], ["Ga", 0.8333, 0.1667, 0.2187], ["N", 0.1667, 0.6667, 0.2322], ["N", 0.3333, 1.0, 0.2322], ["N", 0.1667, 0.1667, 0.2322], ["N", 0.3333, 0.5, 0.2322], ["N", 0.5, 0.8333, 0.2322], ["N", 0.5, 0.3333, 0.2322], ["N", 0.6667, 0.6667, 0.2322], ["N", 0.8333, 1.0, 0.2322], ["N", 0.6667, 0.1667, 0.2322], ["N", 0.8333, 0.5, 0.2322], ["N", 0.0, 0.8333, 0.2322], ["N", 1.0, 0.3333, 0.2322], ["H", 0.3333, 1.0, 0.2536], ["H", 0.1667, 0.1667, 0.2536], ["H", 0.3333, 0.5, 0.2536], ["H", 0.5, 0.8333, 0.2536], ["H", 0.6667, 0.6667, 0.2536], ["H", 0.6667, 0.1667, 0.2536], ["H", 0.8333, 0.5, 0.2536], ["H", 0.0, 0.8333, 0.2536], ["H", 1.0, 0.3333, 0.2536], ["B", 0.5968, 0.7095, 0.9462], ["B", 0.2295, 0.5234, 0.6496], ["O", 0.7265, 0.7292, 0.8259], ["O", 0.9541, 0.4802, 0.6266], ["O", 0.7357, 0.5188, 0.8226], ["La", 0.8246, 0.9847, 0.9309], ["B", 0.2858, 0.4162, 0.7599], ["B", 0.701, 0.158, 0.9519], ["O", 0.4235, 0.657, 0.8158], ["B", 0.0014, 0.6491, 0.9615], ["B", 0.6887, 0.5676, 0.6412], ["N", 0.3074, 0.434, 0.7889], ["B", 0.8201, 0.2692, 0.8043], ["B", 0.6804, 0.1898, 0.6409], ["O", 0.0261, 0.6379, 0.7627], ["O", 0.6522, 0.8384, 0.6308], ["N", 0.4742, 0.5807, 0.9581], ["O", 0.8739, 0.1039, 0.7145], ["O", 0.6716, 0.9477, 0.763], ["La", 0.0188, 0.6196, 0.8188], ["O", 0.528, 0.5142, 0.8109], ["O", 0.4888, 0.1514, 0.6904], ["B", 0.9627, 0.0249, 0.8724], ["B", 0.0679, 0.5345, 0.6817], ["B", 0.1056, 0.1867, 0.7699], ["O", 0.1902, 0.2843, 0.7488], ["O", 0.9734, 0.164, 0.7731], ["O", 0.975, 0.4924, 0.7023], ["B", 0.3462, 0.5775, 0.9475], ["N", 0.648, 0.0615, 0.6247], ["B", 0.4194, 0.5404, 0.8044], ["B", 0.3048, 0.6003, 0.7283], ["N", 0.2472, 0.6374, 0.632], ["La", 0.9391, 0.6259, 0.8973], ["La", 0.3741, 0.2485, 0.8129], ["O", 0.7076, 0.0209, 0.8676], ["O", 0.1798, 0.6786, 0.9207], ["O", 0.9974, 0.1603, 0.878], ["O", 0.2533, 0.2331, 0.6576], ["B", 0.1688, 0.0957, 0.9473], ["O", 0.1783, 0.108, 0.919], ["B", 0.1275, 0.6719, 0.7417], ["N", 0.8759, 0.4896, 0.8582], ["O", 0.4158, 0.7549, 0.8755], ["N", 0.8161, 0.1964, 0.83], ["O", 0.1342, 0.4667, 0.6713], ["B", 0.6315, 0.2062, 0.6919], ["B", 0.3631, 0.0192, 0.8495], ["O", 0.1914, 0.5917, 0.7434], ["O", 0.6703, 0.9427, 0.8207], ["La", 0.3568, 0.9001, 0.6946], ["O", 0.1838, 0.5422, 0.8318], ["B", 0.0981, 0.9301, 0.8508], ["O", 0.9663, 0.7801, 0.7893], ["La", 0.9005, 0.2942, 0.7374], ["O", 0.685, 0.1159, 0.9242], ["B", 0.1474, 0.9273, 0.6447], ["O", 0.6854, 0.704, 0.7663], ["O", 0.3623, 0.9004, 0.9409], ["La", 0.0834, 0.299, 0.8233], ["O", 0.4621, 0.0873, 0.8295], ["O", 0.6904, 0.3597, 0.9044], ["O", 0.1547, 0.777, 0.724], ["O", 0.4738, 0.9298, 0.7404], ["O", 0.8759, 0.91, 0.8879], ["B", 0.7286, 0.0537, 0.8396], ["O", 0.8015, 0.5727, 0.625], ["O", 0.9448, 0.3878, 0.7974], ["O", 0.6963, 0.2772, 0.7158], ["O", 0.82, 0.1674, 0.9643], ["B", 0.2953, 0.6548, 0.8205], ["O", 0.355, 0.5172, 0.739], ["N", 0.1721, 0.8252, 0.6297], ["O", 0.2851, 0.7667, 0.8117], ["B", 0.4002, 0.8596, 0.8769], ["O", 0.037, 0.4597, 0.9007], ["La", 0.6339, 0.7563, 0.8697], ["O", 0.2372, 0.0172, 0.843], ["La", 0.9459, 0.7429, 0.6931], ["O", 0.0396, 0.039, 0.961], ["B", 0.7595, 0.5072, 0.8523], ["O", 0.7038, 0.192, 0.6694], ["B", 0.7939, 0.9688, 0.708], ["B", 0.6106, 0.4109, 0.8921], ["B", 0.1543, 0.5402, 0.9166], ["B", 0.9589, 0.7173, 0.7652], ["O", 0.315, 0.4686, 0.6455], ["B", 0.6061, 0.9275, 0.6405], ["B", 0.1472, 0.1612, 0.6383], ["O", 0.6161, 0.7333, 0.9174], ["La", 0.4482, 0.1189, 0.9231], ["La", 0.8295, 0.9078, 0.7907], ["N", 0.5054, 0.2676, 0.7687], ["O", 0.0843, 0.2253, 0.6247], ["O", 0.2946, 0.1447, 0.9615], ["O", 0.6445, 0.904, 0.7138], ["N", 0.6757, 0.5303, 0.8728], ["N", 0.2506, 0.4975, 0.9263], ["N", 0.6986, 0.822, 0.9629], ["B", 0.6142, 0.2557, 0.7757], ["O", 0.2728, 0.3209, 0.8468], ["O", 0.1386, 0.7699, 0.9626], ["B", 0.666, 0.5942, 0.8195], ["O", 0.3607, 0.6799, 0.7055], ["La", 0.5023, 0.3384, 0.7209], ["O", 0.4691, 0.3356, 0.8979], ["O", 0.1535, 0.9284, 0.6735], ["O", 0.5152, 0.8829, 0.6619], ["O", 0.1553, 0.1327, 0.7891], ["B", 0.8218, 0.4517, 0.6288], ["B", 0.7276, 0.6633, 0.7443], ["N", 0.6994, 0.3164, 0.6275], ["N", 0.5935, 0.1757, 0.9667], ["La", 0.5014, 0.9553, 0.7928], ["La", 0.8234, 0.2663, 0.8823], ["O", 0.4178, 0.4264, 0.6849], ["O", 0.8246, 0.8762, 0.6954], ["O", 0.1101, 0.6668, 0.6689], ["O", 0.3163, 0.6798, 0.9612], ["N", 0.1135, 0.0225, 0.6289], ["O", 0.0465, 0.7961, 0.8583], ["O", 0.6556, 0.5834, 0.7219], ["O", 0.022, 0.0008, 0.8479], ["O", 0.8902, 0.6708, 0.9604], ["La", 0.5659, 0.6921, 0.6821], ["B", 0.3271, 0.374, 0.6636], ["La", 0.2528, 0.3222, 0.8948], ["B", 0.1755, 0.7083, 0.6422], ["N", 0.3796, 0.9679, 0.8761], ["B", 0.2599, 0.7654, 0.9447], ["O", 0.564, 0.5278, 0.6294], ["O", 0.9894, 0.5211, 0.963], ["B", 0.5964, 0.9276, 0.7392], ["N", 0.7103, 0.2217, 0.7829], ["O", 0.7258, 0.6142, 0.6674], ["O", 0.8788, 0.7122, 0.7421]]}, "structure_after_r2scan": {"lattice_angstrom": [[9.567, 5.524, 0.0], [-9.567, 5.524, 0.0], [0.0, 0.0, 47.505]], "sites_fractional": [["Ga", 0.9974, 0.4955, 0.5888], ["Ga", 0.172, 0.8296, 0.5901], ["Ga", 0.0192, 0.0062, 0.5921], ["Ga", 0.1585, 0.3236, 0.5904], ["Ga", 0.3237, 0.662, 0.5948], ["Ga", 0.3174, 0.1515, 0.5902], ["Ga", 0.5036, 0.4987, 0.5927], ["Ga", 0.6687, 0.8301, 0.5919], ["Ga", 0.5156, 0.0053, 0.5905], ["Ga", 0.6624, 0.3252, 0.5888], ["Ga", 0.8343, 0.6582, 0.5868], ["Ga", 0.8167, 0.1538, 0.5916], ["N", 0.1642, 0.6612, 0.5761], ["N", 0.3417, 0.9992, 0.5777], ["N", 0.1681, 0.168, 0.5737], ["N", 0.3323, 0.4974, 0.5804], ["N", 0.4973, 0.8276, 0.579], ["N", 0.4918, 0.3256, 0.5791], ["N", 0.6684, 0.6657, 0.5772], ["N", 0.8405, 0.9978, 0.5796], ["N", 0.6671, 0.167, 0.5734], ["N", 0.8297, 0.4925, 0.5741], ["N", 0.002, 0.8309, 0.5778], ["N", 0.9913, 0.3239, 0.5782], ["Ga", 0.1668, 0.6661, 0.5358], ["Ga", 0.3355, 0.0008, 0.5362], ["Ga", 0.1669, 0.1671, 0.5344], ["Ga", 0.3332, 0.5002, 0.5376], ["Ga", 0.4986, 0.832, 0.5371], ["Ga", 0.4982, 0.3321, 0.5368], ["Ga", 0.6663, 0.6669, 0.536], ["Ga", 0.8351, 0.0002, 0.5372], ["Ga", 0.6669, 0.167, 0.5341], ["Ga", 0.8331, 0.4986, 0.5344], ["Ga", 0.0006, 0.8339, 0.5362], ["Ga", 0.9981, 0.3314, 0.5365], ["N", 0.0, 0.5, 0.5225], ["N", 0.1667, 0.8333, 0.5225], ["N", 0.0, 0.0, 0.5225], ["N", 0.1667, 0.3333, 0.5225], ["N", 0.3333, 0.6667, 0.5225], ["N", 0.3333, 0.1667, 0.5225], ["N", 0.5, 0.5, 0.5225], ["N", 0.6667, 0.8333, 0.5225], ["N", 0.5, 0.0, 0.5225], ["N", 0.6667, 0.3333, 0.5225], ["N", 0.8333, 0.6667, 0.5225], ["N", 0.8333, 0.1667, 0.5225], ["Ga", 0.0, 0.5, 0.4813], ["Ga", 0.1667, 0.8333, 0.4813], ["Ga", 0.0, 0.0, 0.4813], ["Ga", 0.1667, 0.3333, 0.4813], ["Ga", 0.3333, 0.6667, 0.4813], ["Ga", 0.3333, 0.1667, 0.4813], ["Ga", 0.5, 0.5, 0.4813], ["Ga", 0.6667, 0.8333, 0.4813], ["Ga", 0.5, 0.0, 0.4813], ["Ga", 0.6667, 0.3333, 0.4813], ["Ga", 0.8333, 0.6667, 0.4813], ["Ga", 0.8333, 0.1667, 0.4813], ["N", 0.1667, 0.6667, 0.4678], ["N", 0.3333, 1.0, 0.4678], ["N", 0.1667, 0.1667, 0.4678], ["N", 0.3333, 0.5, 0.4678], ["N", 0.5, 0.8333, 0.4678], ["N", 0.5, 0.3333, 0.4678], ["N", 0.6667, 0.6667, 0.4678], ["N", 0.8333, 1.0, 0.4678], ["N", 0.6667, 0.1667, 0.4678], ["N", 0.8333, 0.5, 0.4678], ["N", 0.0, 0.8333, 0.4678], ["N", 1.0, 0.3333, 0.4678], ["Ga", 0.1667, 0.6667, 0.4266], ["Ga", 0.3333, 1.0, 0.4266], ["Ga", 0.1667, 0.1667, 0.4266], ["Ga", 0.3333, 0.5, 0.4266], ["Ga", 0.5, 0.8333, 0.4266], ["Ga", 0.5, 0.3333, 0.4266], ["Ga", 0.6667, 0.6667, 0.4266], ["Ga", 0.8333, 1.0, 0.4266], ["Ga", 0.6667, 0.1667, 0.4266], ["Ga", 0.8333, 0.5, 0.4266], ["Ga", 0.0, 0.8333, 0.4266], ["Ga", 1.0, 0.3333, 0.4266], ["N", 0.0, 0.5, 0.4131], ["N", 0.1667, 0.8333, 0.4131], ["N", 0.0, 0.0, 0.4131], ["N", 0.1667, 0.3333, 0.4131], ["N", 0.3333, 0.6667, 0.4131], ["N", 0.3333, 0.1667, 0.4131], ["N", 0.5, 0.5, 0.4131], ["N", 0.6667, 0.8333, 0.4131], ["N", 0.5, 0.0, 0.4131], ["N", 0.6667, 0.3333, 0.4131], ["N", 0.8333, 0.6667, 0.4131], ["N", 0.8333, 0.1667, 0.4131], ["Ga", 0.0, 0.5, 0.3719], ["Ga", 0.1667, 0.8333, 0.3719], ["Ga", 0.0, 0.0, 0.3719], ["Ga", 0.1667, 0.3333, 0.3719], ["Ga", 0.3333, 0.6667, 0.3719], ["Ga", 0.3333, 0.1667, 0.3719], ["Ga", 0.5, 0.5, 0.3719], ["Ga", 0.6667, 0.8333, 0.3719], ["Ga", 0.5, 0.0, 0.3719], ["Ga", 0.6667, 0.3333, 0.3719], ["Ga", 0.8333, 0.6667, 0.3719], ["Ga", 0.8333, 0.1667, 0.3719], ["N", 0.1667, 0.6667, 0.3585], ["N", 0.3333, 1.0, 0.3585], ["N", 0.1667, 0.1667, 0.3585], ["N", 0.3333, 0.5, 0.3585], ["N", 0.5, 0.8333, 0.3585], ["N", 0.5, 0.3333, 0.3585], ["N", 0.6667, 0.6667, 0.3585], ["N", 0.8333, 1.0, 0.3585], ["N", 0.6667, 0.1667, 0.3585], ["N", 0.8333, 0.5, 0.3585], ["N", 0.0, 0.8333, 0.3585], ["N", 1.0, 0.3333, 0.3585], ["H", 0.3333, 1.0, 0.337], ["H", 0.1667, 0.1667, 0.337], ["H", 0.3333, 0.5, 0.337], ["H", 0.5, 0.8333, 0.337], ["H", 0.6667, 0.6667, 0.337], ["H", 0.6667, 0.1667, 0.337], ["H", 0.8333, 0.5, 0.337], ["H", 0.0, 0.8333, 0.337], ["H", 1.0, 0.3333, 0.337], ["Ga", 0.9972, 0.4996, 0.0016], ["Ga", 0.1679, 0.8346, 0.0013], ["Ga", 0.0016, 0.0036, 0.9993], ["Ga", 0.1683, 0.3375, 0.0074], ["Ga", 0.335, 0.6782, 0.0004], ["Ga", 0.3314, 0.1699, 0.9998], ["Ga", 0.4975, 0.5182, 0.9944], ["Ga", 0.6704, 0.8365, 0.9992], ["Ga", 0.5109, 0.0232, 0.9974], ["Ga", 0.6584, 0.3181, 0.9983], ["Ga", 0.8311, 0.6664, 0.9985], ["Ga", 0.8306, 0.1664, 0.0028], ["N", 0.1655, 0.6676, 0.015], ["N", 0.3351, 0.0037, 0.0125], ["N", 0.1667, 0.1698, 0.0145], ["N", 0.3326, 0.5076, 0.0135], ["N", 0.5037, 0.8458, 0.0117], ["N", 0.4982, 0.3416, 0.0101], ["N", 0.6665, 0.6652, 0.0131], ["N", 0.8383, 0.0031, 0.0139], ["N", 0.672, 0.169, 0.0177], ["N", 0.8248, 0.4944, 0.0127], ["N", 0.0003, 0.8363, 0.0128], ["N", 0.0003, 0.3353, 0.0139], ["Ga", 0.1669, 0.6668, 0.0552], ["Ga", 0.3347, 0.0003, 0.0541], ["Ga", 0.1666, 0.165, 0.0556], ["Ga", 0.3362, 0.5031, 0.055], ["Ga", 0.5017, 0.8371, 0.0534], ["Ga", 0.5009, 0.3362, 0.0526], ["Ga", 0.6667, 0.6656, 0.0538], ["Ga", 0.8337, 0.9996, 0.0546], ["Ga", 0.6665, 0.1668, 0.0565], ["Ga", 0.8303, 0.4986, 0.0538], ["Ga", 0.9993, 0.8331, 0.0541], ["Ga", 0.9982, 0.3336, 0.0557], ["N", 0.0, 0.5, 0.0681], ["N", 0.1667, 0.8333, 0.0681], ["N", 0.0, 0.0, 0.0681], ["N", 0.1667, 0.3333, 0.0681], ["N", 0.3333, 0.6667, 0.0681], ["N", 0.3333, 0.1667, 0.0681], ["N", 0.5, 0.5, 0.0681], ["N", 0.6667, 0.8333, 0.0681], ["N", 0.5, 0.0, 0.0681], ["N", 0.6667, 0.3333, 0.0681], ["N", 0.8333, 0.6667, 0.0681], ["N", 0.8333, 0.1667, 0.0681], ["Ga", 0.0, 0.5, 0.1093], ["Ga", 0.1667, 0.8333, 0.1093], ["Ga", 0.0, 0.0, 0.1093], ["Ga", 0.1667, 0.3333, 0.1093], ["Ga", 0.3333, 0.6667, 0.1093], ["Ga", 0.3333, 0.1667, 0.1093], ["Ga", 0.5, 0.5, 0.1093], ["Ga", 0.6667, 0.8333, 0.1093], ["Ga", 0.5, 0.0, 0.1093], ["Ga", 0.6667, 0.3333, 0.1093], ["Ga", 0.8333, 0.6667, 0.1093], ["Ga", 0.8333, 0.1667, 0.1093], ["N", 0.1667, 0.6667, 0.1228], ["N", 0.3333, 1.0, 0.1228], ["N", 0.1667, 0.1667, 0.1228], ["N", 0.3333, 0.5, 0.1228], ["N", 0.5, 0.8333, 0.1228], ["N", 0.5, 0.3333, 0.1228], ["N", 0.6667, 0.6667, 0.1228], ["N", 0.8333, 1.0, 0.1228], ["N", 0.6667, 0.1667, 0.1228], ["N", 0.8333, 0.5, 0.1228], ["N", 0.0, 0.8333, 0.1228], ["N", 1.0, 0.3333, 0.1228], ["Ga", 0.1667, 0.6667, 0.164], ["Ga", 0.3333, 1.0, 0.164], ["Ga", 0.1667, 0.1667, 0.164], ["Ga", 0.3333, 0.5, 0.164], ["Ga", 0.5, 0.8333, 0.164], ["Ga", 0.5, 0.3333, 0.164], ["Ga", 0.6667, 0.6667, 0.164], ["Ga", 0.8333, 1.0, 0.164], ["Ga", 0.6667, 0.1667, 0.164], ["Ga", 0.8333, 0.5, 0.164], ["Ga", 0.0, 0.8333, 0.164], ["Ga", 1.0, 0.3333, 0.164], ["N", 0.0, 0.5, 0.1775], ["N", 0.1667, 0.8333, 0.1775], ["N", 0.0, 0.0, 0.1775], ["N", 0.1667, 0.3333, 0.1775], ["N", 0.3333, 0.6667, 0.1775], ["N", 0.3333, 0.1667, 0.1775], ["N", 0.5, 0.5, 0.1775], ["N", 0.6667, 0.8333, 0.1775], ["N", 0.5, 0.0, 0.1775], ["N", 0.6667, 0.3333, 0.1775], ["N", 0.8333, 0.6667, 0.1775], ["N", 0.8333, 0.1667, 0.1775], ["Ga", 0.0, 0.5, 0.2187], ["Ga", 0.1667, 0.8333, 0.2187], ["Ga", 0.0, 0.0, 0.2187], ["Ga", 0.1667, 0.3333, 0.2187], ["Ga", 0.3333, 0.6667, 0.2187], ["Ga", 0.3333, 0.1667, 0.2187], ["Ga", 0.5, 0.5, 0.2187], ["Ga", 0.6667, 0.8333, 0.2187], ["Ga", 0.5, 0.0, 0.2187], ["Ga", 0.6667, 0.3333, 0.2187], ["Ga", 0.8333, 0.6667, 0.2187], ["Ga", 0.8333, 0.1667, 0.2187], ["N", 0.1667, 0.6667, 0.2322], ["N", 0.3333, 1.0, 0.2322], ["N", 0.1667, 0.1667, 0.2322], ["N", 0.3333, 0.5, 0.2322], ["N", 0.5, 0.8333, 0.2322], ["N", 0.5, 0.3333, 0.2322], ["N", 0.6667, 0.6667, 0.2322], ["N", 0.8333, 1.0, 0.2322], ["N", 0.6667, 0.1667, 0.2322], ["N", 0.8333, 0.5, 0.2322], ["N", 0.0, 0.8333, 0.2322], ["N", 1.0, 0.3333, 0.2322], ["H", 0.3333, 1.0, 0.2536], ["H", 0.1667, 0.1667, 0.2536], ["H", 0.3333, 0.5, 0.2536], ["H", 0.5, 0.8333, 0.2536], ["H", 0.6667, 0.6667, 0.2536], ["H", 0.6667, 0.1667, 0.2536], ["H", 0.8333, 0.5, 0.2536], ["H", 0.0, 0.8333, 0.2536], ["H", 1.0, 0.3333, 0.2536], ["B", 0.5951, 0.712, 0.9455], ["B", 0.2355, 0.5348, 0.6513], ["O", 0.7189, 0.7334, 0.8259], ["O", 0.9568, 0.4859, 0.6269], ["O", 0.7356, 0.5278, 0.8219], ["La", 0.8141, 0.9892, 0.9288], ["B", 0.2771, 0.432, 0.7614], ["B", 0.6964, 0.1623, 0.952], ["O", 0.419, 0.6548, 0.8216], ["B", 1.0, 0.6483, 0.9615], ["B", 0.6931, 0.577, 0.6411], ["N", 0.3024, 0.4482, 0.7902], ["B", 0.8147, 0.2744, 0.8053], ["B", 0.687, 0.1954, 0.6413], ["O", 0.0412, 0.6697, 0.7634], ["O", 0.6593, 0.8437, 0.6307], ["N", 0.4723, 0.5839, 0.9582], ["O", 0.8803, 0.12, 0.7162], ["O", 0.6616, 0.9413, 0.7641], ["La", 0.0162, 0.6272, 0.8193], ["O", 0.5241, 0.5175, 0.8105], ["O", 0.5012, 0.1661, 0.6913], ["B", 0.955, 0.0288, 0.872], ["B", 0.0741, 0.5513, 0.6827], ["B", 0.0909, 0.2004, 0.7707], ["O", 0.1653, 0.3073, 0.7505], ["O", 0.956, 0.1666, 0.7753], ["O", 0.9841, 0.5153, 0.7037], ["B", 0.3439, 0.5793, 0.9469], ["N", 0.6574, 0.0681, 0.6245], ["B", 0.4155, 0.5464, 0.8064], ["B", 0.3105, 0.6164, 0.7292], ["N", 0.2502, 0.6437, 0.6325], ["La", 0.9263, 0.6328, 0.897], ["La", 0.3677, 0.2539, 0.8116], ["O", 0.7051, 0.0296, 0.8692], ["O", 0.1759, 0.6819, 0.9211], ["O", 0.9939, 0.1638, 0.8793], ["O", 0.2808, 0.2538, 0.6576], ["B", 0.1636, 0.0953, 0.9473], ["O", 0.1767, 0.1057, 0.919], ["B", 0.1373, 0.6956, 0.7418], ["N", 0.8696, 0.496, 0.8584], ["O", 0.406, 0.765, 0.8761], ["N", 0.8127, 0.2043, 0.8313], ["O", 0.1392, 0.4808, 0.6729], ["B", 0.6434, 0.2189, 0.6922], ["B", 0.3514, 0.0259, 0.849], ["O", 0.1993, 0.6139, 0.7441], ["O", 0.662, 0.9492, 0.8225], ["La", 0.3685, 0.9156, 0.695], ["O", 0.1761, 0.5466, 0.8352], ["B", 0.0859, 0.9351, 0.8495], ["O", 0.9785, 0.8041, 0.7918], ["La", 0.9111, 0.3109, 0.7401], ["O", 0.6801, 0.1246, 0.9242], ["B", 0.1713, 0.9459, 0.6433], ["O", 0.6935, 0.7058, 0.7674], ["O", 0.3608, 0.9022, 0.9421], ["La", 0.078, 0.3059, 0.8249], ["O", 0.4505, 0.0929, 0.8289], ["O", 0.7013, 0.3879, 0.9068], ["O", 0.1651, 0.7984, 0.7234], ["O", 0.4775, 0.947, 0.7405], ["O", 0.8687, 0.9122, 0.8872], ["B", 0.7239, 0.0619, 0.841], ["O", 0.8041, 0.5769, 0.625], ["O", 0.938, 0.3947, 0.7978], ["O", 0.7131, 0.2953, 0.7152], ["O", 0.8146, 0.1683, 0.9643], ["B", 0.292, 0.6582, 0.8245], ["O", 0.355, 0.5304, 0.7405], ["N", 0.1868, 0.8375, 0.6292], ["O", 0.2866, 0.7709, 0.8145], ["B", 0.3893, 0.8694, 0.8769], ["O", 0.0329, 0.4623, 0.9014], ["La", 0.6204, 0.7623, 0.8681], ["O", 0.2253, 0.0222, 0.8422], ["La", 0.9535, 0.7616, 0.6938], ["O", 0.0342, 0.0433, 0.9607], ["B", 0.7531, 0.5126, 0.8516], ["O", 0.7092, 0.1956, 0.6695], ["B", 0.7991, 0.9872, 0.7086], ["B", 0.6108, 0.4204, 0.8927], ["B", 0.1522, 0.5449, 0.9162], ["B", 0.9783, 0.7526, 0.7668], ["O", 0.3273, 0.4872, 0.6485], ["B", 0.614, 0.9341, 0.6402], ["B", 0.1807, 0.1864, 0.6374], ["O", 0.6092, 0.7359, 0.9168], ["La", 0.4406, 0.121, 0.9231], ["La", 0.8264, 0.9151, 0.7923], ["N", 0.502, 0.2697, 0.7679], ["O", 0.1063, 0.2418, 0.6256], ["O", 0.2884, 0.1429, 0.962], ["O", 0.6495, 0.9229, 0.7142], ["N", 0.666, 0.5329, 0.8717], ["N", 0.2512, 0.5031, 0.9252], ["N", 0.6994, 0.8246, 0.962], ["B", 0.6106, 0.2582, 0.7758], ["O", 0.2701, 0.3252, 0.8473], ["O", 0.1358, 0.7696, 0.9633], ["B", 0.6621, 0.599, 0.8188], ["O", 0.3704, 0.6959, 0.7064], ["La", 0.5299, 0.3616, 0.722], ["O", 0.4692, 0.3349, 0.8983], ["O", 0.1593, 0.9466, 0.6715], ["O", 0.5231, 0.8913, 0.6615], ["O", 0.15, 0.1488, 0.7882], ["B", 0.8241, 0.4564, 0.629], ["B", 0.7501, 0.687, 0.7449], ["N", 0.7024, 0.3206, 0.6281], ["N", 0.5896, 0.1783, 0.9672], ["La", 0.4947, 0.9607, 0.7934], ["La", 0.8219, 0.2793, 0.8829], ["O", 0.4329, 0.4438, 0.6871], ["O", 0.8287, 0.8947, 0.6954], ["O", 0.1158, 0.6814, 0.6688], ["O", 0.3112, 0.6782, 0.9614], ["N", 0.1657, 0.0558, 0.6247], ["O", 0.0345, 0.8023, 0.8575], ["O", 0.6907, 0.6085, 0.7215], ["O", 0.0096, 0.007, 0.8466], ["O", 0.8878, 0.6688, 0.9606], ["La", 0.5762, 0.7095, 0.6835], ["B", 0.3455, 0.3934, 0.6653], ["La", 0.2515, 0.3221, 0.8946], ["B", 0.1818, 0.7177, 0.6424], ["N", 0.3712, 0.9795, 0.8759], ["B", 0.2573, 0.7665, 0.9448], ["O", 0.5659, 0.5282, 0.6297], ["O", 0.9885, 0.5206, 0.9633], ["B", 0.5965, 0.938, 0.7399], ["N", 0.704, 0.2227, 0.7841], ["O", 0.7359, 0.6351, 0.6663], ["O", 0.9048, 0.7604, 0.7435]]}, "definitions": "The barrier for holes is the channel's valence edge less the insulator's, and that for electrons is the insulator's conduction edge less the channel's. By our own rule, the glass's valence edge passes over one filled level for every 20 anions, which in oxides usually puts it 0.2 to 0.7 eV under the highest, and with nitrogen can put it further. Its conduction edge passes over up to as many empty levels that are spread over fewer than ten atoms.", "notes_on_the_results": {"known_limit": "Against 12 measured cases on GaN and SiC, ten of this method's conduction edges were within about 0.8 eV, as often high as low. MgO's was about 3 eV too low, and that of an oxide of Al and Ti 1.5 eV too high. So a change in the barrier for electrons between insulators was no better than predicting none. "}, "run_times": ["r²SCAN and HSE06 on the channel's crystal (4 atoms): 11 s on 16 vCPUs (Intel Xeon).", "melt, quench and vibrations of the glass with PET-MAD, 6 runs (118 atoms): 1,949 to 2,752 s each on 4 vCPUs (AMD EPYC).", "r²SCAN relaxation of the glass in the DFT code, 6 runs (118 atoms): 294 to 1,319 s each on 16 vCPUs (AMD EPYC, Intel Xeon).", "levels of the glass in the DFT code, once with HSE06 and twice with dielectric-dependent PBE0, 6 runs (118 atoms): 218 to 695 s each on 16 vCPUs (AMD EPYC, Intel Xeon).", "melt and quench of the insulator on the channel with PET-MAD, 10 runs (304 atoms): 1,348 to 1,981 s each on 16 vCPUs (AMD EPYC).", "r²SCAN relaxation of the stack in the DFT code, 10 runs (394 atoms): 494 to 1,292 s each on 16 vCPUs (AMD EPYC, Intel Xeon)."]}